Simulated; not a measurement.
{"conductor": "MoSi2 (C11b)", "space_group": "I4/mmm (139)", "shape": "a free-standing (110) film", "atoms_in_the_bare_cut's_repeat": "Mo5Si10", "nominal_thickness_nm_at_r²SCAN's_lattice": 1.13, "series": ["The (110) films of MoSi2 (C11b)", "Conductors' bare films of about 1.15 nm in thickness"], "about": "The ballistic conductance counts the channels that are open along the current, with the atoms at rest. It's the most that this perfect periodic structure could pass, with ideal contacts, and isn't a resistivity: a real line conducts far less once it's longer than a mean free path, and roughness can scatter its surface's states most.", "method": "Plane-wave PAW DFT in VASP, in r²SCAN, PBEsol, RPBE and PBEsol+SOC, at 450 eV, with the datasets Si and Mo_pv, about 15 Å of vacuum and no dipole correction. The structure is r²SCAN's, and in PBEsol and RPBE it's scaled evenly to that method's own bulk volume, without being relaxed again. PBEsol+SOC adds spin–orbit coupling to PBEsol's converged potential, without further self-consistency. The self-consistent run, which gives the work function, has a Gaussian smearing of 0.06 eV, and k-points that span 60 Å or more. In its fixed potential we took the bands and their slopes at 577 k-points in r²SCAN, on a mesh that is 2 times as fine near the Fermi level. Our own script then continued each level linearly across its cell of that mesh, found the chemical potential at 300 K, and averaged the number of open channels over the electrons' energies. The bulk's values are calculated likewise, along the same direction. The nominal thickness is that of a layer that holds the conductor's atoms at the bulk's mean volume for an atom. The excess energy is at 0 K, over as much of the bulk crystal as its atoms make. 1 fΩ m² is 10⁻¹⁵ Ω m², and one quantum is 77.5 µS.", "structure_found_by": "It's a flat cut through the crystal. It keeps r²SCAN's bulk lattice along its plane, in the shortest repeat. PBEsol relaxed all its atoms, both as cut and from a shaken start with no symmetry. The shaken one ended no lower, to within 6 meV, so r²SCAN then relaxed the other. Longer repeats and other packings weren't searched, so it needn't be the lowest form, and a real film might reconstruct or break up. r²SCAN's relaxation has 0.1 eV of smearing, and k-points that span 40 Å or more. With those it also tried a start with parallel moments and one with mixed signs. No moment of 0.1 μB stayed that lowers the cell by 3 meV, so the final runs start with no spin.", "tests": "Our sums gave free electrons' exact conductance within 1% in one, two and three dimensions, but they can miscount at a node or a small gap, usually upwards, unless the mesh there is very fine. Several metals' bulk conductances are within about 1% of those that a second code, our DFT code, gave by another method, and CoSi's and CuAl2's within 3%. A finer mesh moved most tested bulks' by at most about 1%. In seven films, of Cu, Ru, Mo, NiAl, MoP, CoSi and NbAs, a cutoff of 600 eV, 5 Å more vacuum, denser k-points or a finer mesh for the bands moved r²SCAN's conductance by at most 1.1%, its excess energy by 0.4% and its work function by 0.03 eV (0.7%). ", "lab_check": "The conductance hasn't been checked against measurements. The work functions missed our check, on 24 clean faces of ten elements, in films of 1.5 nm or more, against Derry, Kern and Worth's recommended values (as arXiv:1902.07811 quotes them). On average r²SCAN's were 0.28 eV (5.9%) off, PBEsol's 0.20 eV (4.2%) and RPBE's 0.41 eV (8.7%), mostly too low, where our mark was 5%. Their changes between faces were 38 to 43% off, against a mark of 35%, though about 89% had the right sign.", "results": {"r²SCAN": {"ballistic_conductance_along": {"[1-1-1]": {"in_quanta_of_2e2_over_h_per_nm_of_width": 4.59, "per_area_of_the_cross_section_per_fOhm_m2": 0.314, "the_bulk's_per_fOhm_m2": 0.135, "over_the_bulk's": 2.32, "quanta_with_the_chemical_potential_shifted_by_eV": {"-0.2": 5.34, "-0.1": 4.87, "+0.1": 4.94, "+0.2": 5.92}, "conductivity_over_the_bulk's_if_all_states_had_one_lifetime": 1.53}, "[1-10]": {"in_quanta_of_2e2_over_h_per_nm_of_width": 5.59, "per_area_of_the_cross_section_per_fOhm_m2": 0.382, "the_bulk's_per_fOhm_m2": 0.113, "over_the_bulk's": 3.4, "quanta_with_the_chemical_potential_shifted_by_eV": {"-0.2": 4.26, "-0.1": 4.65, "+0.1": 6.25, "+0.2": 7.86}, "conductivity_over_the_bulk's_if_all_states_had_one_lifetime": 2.51}}, "density_of_states_at_the_chemical_potential_per_eV_and_atom_of_the_conductor": 0.266, "the_bulk's_density_of_states": 0.0679, "work_function_eV": 4.11, "excess_energy_eV_per_atom": 0.338, "excess_energy_per_nominal_surface_J_m2": 2.3}, "PBEsol": {"lengths_scaled_by": 0.9975, "ballistic_conductance_along": {"[1-1-1]": {"in_quanta_of_2e2_over_h_per_nm_of_width": 4.99, "per_area_of_the_cross_section_per_fOhm_m2": 0.342, "the_bulk's_per_fOhm_m2": 0.156, "over_the_bulk's": 2.2, "quanta_with_the_chemical_potential_shifted_by_eV": {"-0.2": 5.9, "-0.1": 5.69, "+0.1": 5.95, "+0.2": 6.42}, "conductivity_over_the_bulk's_if_all_states_had_one_lifetime": 1.47}, "[1-10]": {"in_quanta_of_2e2_over_h_per_nm_of_width": 5.93, "per_area_of_the_cross_section_per_fOhm_m2": 0.407, "the_bulk's_per_fOhm_m2": 0.122, "over_the_bulk's": 3.34, "quanta_with_the_chemical_potential_shifted_by_eV": {"-0.2": 4.6, "-0.1": 5.37, "+0.1": 7.62, "+0.2": 8.61}, "conductivity_over_the_bulk's_if_all_states_had_one_lifetime": 2.42}}, "density_of_states_at_the_chemical_potential_per_eV_and_atom_of_the_conductor": 0.307, "the_bulk's_density_of_states": 0.0801, "work_function_eV": 4.23, "excess_energy_eV_per_atom": 0.358, "excess_energy_per_nominal_surface_J_m2": 2.44}, "RPBE": {"lengths_scaled_by": 1.0085, "ballistic_conductance_along": {"[1-1-1]": {"in_quanta_of_2e2_over_h_per_nm_of_width": 4.8, "per_area_of_the_cross_section_per_fOhm_m2": 0.325, "the_bulk's_per_fOhm_m2": 0.145, "over_the_bulk's": 2.24, "quanta_with_the_chemical_potential_shifted_by_eV": {"-0.2": 5.64, "-0.1": 5.4, "+0.1": 5.58, "+0.2": 6.23}, "conductivity_over_the_bulk's_if_all_states_had_one_lifetime": 1.45}, "[1-10]": {"in_quanta_of_2e2_over_h_per_nm_of_width": 5.66, "per_area_of_the_cross_section_per_fOhm_m2": 0.384, "the_bulk's_per_fOhm_m2": 0.116, "over_the_bulk's": 3.32, "quanta_with_the_chemical_potential_shifted_by_eV": {"-0.2": 4.46, "-0.1": 4.98, "+0.1": 7.0, "+0.2": 8.17}, "conductivity_over_the_bulk's_if_all_states_had_one_lifetime": 2.37}}, "density_of_states_at_the_chemical_potential_per_eV_and_atom_of_the_conductor": 0.315, "the_bulk's_density_of_states": 0.0802, "work_function_eV": 4.02, "excess_energy_eV_per_atom": 0.303, "excess_energy_per_nominal_surface_J_m2": 2.02}, "PBEsol+SOC": {"lengths_scaled_by": 0.9975, "ballistic_conductance_along": {"[1-1-1]": {"in_quanta_of_2e2_over_h_per_nm_of_width": 4.82, "per_area_of_the_cross_section_per_fOhm_m2": 0.331, "the_bulk's_per_fOhm_m2": 0.155, "over_the_bulk's": 2.13, "quanta_with_the_chemical_potential_shifted_by_eV": {"-0.2": 5.77, "-0.1": 5.38, "+0.1": 5.76, "+0.2": 6.31}, "conductivity_over_the_bulk's_if_all_states_had_one_lifetime": 1.39}, "[1-10]": {"in_quanta_of_2e2_over_h_per_nm_of_width": 5.65, "per_area_of_the_cross_section_per_fOhm_m2": 0.387, "the_bulk's_per_fOhm_m2": 0.121, "over_the_bulk's": 3.2, "quanta_with_the_chemical_potential_shifted_by_eV": {"-0.2": 4.46, "-0.1": 4.84, "+0.1": 7.4, "+0.2": 8.52}, "conductivity_over_the_bulk's_if_all_states_had_one_lifetime": 2.23}}, "density_of_states_at_the_chemical_potential_per_eV_and_atom_of_the_conductor": 0.305, "the_bulk's_density_of_states": 0.08}}, "agreement_on_the_conductance_per_area": {"[1-1-1]": {"range_across_methods_as_percent_of_their_mean": 9, "it_is": "above the bulk's in every method"}, "[1-10]": {"range_across_methods_as_percent_of_their_mean": 6, "it_is": "above the bulk's in every method"}}, "inside_the_film": {"about": "In r²SCAN. The shares of the conductance along [1-1-1] weigh each state by its projections on the atoms' spheres, which favour d orbitals.", "layers": 5, "spacings_of_the_top_layers_in_the_bulk_and_here_A": [[2.265, 2.221], [2.265, 2.27], [2.265, 2.27]], "percent_of_the_conductance_by_layer_from_the_top": [["MoSi2", 43.1], ["MoSi2", 4.6], ["MoSi2", 4.6], ["MoSi2", 4.6], ["MoSi2", 43.1]]}, "structure_in_r²SCAN": {"repeat_A": [[4.5187, 0.0, 0.0], [2.2478, 3.9199, 0.0]], "currents'_directions": {"[1-1-1]": [1.0, 0.0, 0.0], "[1-10]": [0.501, -0.865, 0.0]}, "atoms_A": [["Si", 4.482, 2.597, 7.534], ["Si", 2.284, 1.323, 7.534], ["Mo", 0.0, 0.0, 7.611], ["Si", 1.112, 0.644, 9.768], ["Si", 5.655, 3.276, 9.768], ["Mo", 3.383, 1.96, 9.805], ["Si", 4.507, 2.611, 12.05], ["Si", 2.26, 1.309, 12.05], ["Mo", 0.0, 0.0, 12.05], ["Si", 1.112, 0.644, 14.332], ["Si", 5.655, 3.276, 14.332], ["Mo", 3.383, 1.96, 14.295], ["Si", 4.482, 2.597, 16.566], ["Si", 2.284, 1.323, 16.566], ["Mo", 0.0, 0.0, 16.489]]}, "run_times": ["r²SCAN relaxation of a bulk crystal, in VASP, 2 runs (3 atoms): 66 to 120 s each on 16 vCPUs (AMD EPYC).", "r²SCAN bands of a bulk crystal, in VASP (3 atoms): 1,870 s on 32 vCPUs (AMD EPYC).", "PBEsol relaxation of a bulk crystal, in VASP, 2 runs (3 atoms): 22 to 82 s each on 16 vCPUs (AMD EPYC).", "PBEsol bands of a bulk crystal, in VASP (3 atoms): 636 s on 32 vCPUs (AMD EPYC).", "RPBE relaxation of a bulk crystal, in VASP, 2 runs (3 atoms): 21 to 88 s each on 16 vCPUs (AMD EPYC).", "RPBE bands of a bulk crystal, in VASP (3 atoms): 575 s on 32 vCPUs (AMD EPYC).", "PBEsol bands with spin–orbit coupling of a bulk crystal, in VASP (3 atoms): 6,465 s on 32 vCPUs (AMD EPYC).", "PBEsol relaxation of a film, in VASP, 2 runs (15 atoms): 383 to 410 s each on 16 vCPUs (AMD EPYC).", "r²SCAN relaxation of a film, in VASP (15 atoms): 746 s on 16 vCPUs (AMD EPYC).", "r²SCAN single point of a film, in VASP, 2 runs (15 atoms): 985 to 1,117 s each on 16 vCPUs (AMD EPYC).", "r²SCAN bands of a film, in VASP (15 atoms): 5,266 s on 16 vCPUs (AMD EPYC).", "r²SCAN single point of a bulk crystal, in VASP (3 atoms): 159 s on 16 vCPUs (Intel Xeon).", "PBEsol bands of a film, in VASP (15 atoms): 2,489 s on 16 vCPUs (Intel Xeon).", "PBEsol single point of a bulk crystal, in VASP (3 atoms): 127 s on 16 vCPUs (AMD EPYC).", "RPBE bands of a film, in VASP (15 atoms): 3,427 s on 16 vCPUs (AMD EPYC).", "RPBE single point of a bulk crystal, in VASP (3 atoms): 90 s on 16 vCPUs (Intel Xeon).", "PBEsol bands with spin–orbit coupling of a film, in VASP (15 atoms): 10,471 s on 16 vCPUs (Intel Xeon)."]}